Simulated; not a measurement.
{"step": "AlH(CH3)Cl* → AlH(CH3)* + Cl*", "face": "CoAl(110)", "about": "Part of a network of reactions for the thermal atomic layer deposition of CoAl on itself. The slab was cut from the crystal at rev-vdW-DF2's lattice (a = 2.839 Å), and is 6.2 Å thick, with its lowest 50% of atoms held and Al and Co outermost. It's the face that NiAl and RhAl have lowest in rev-vdW-DF2, and its surface energy is 5% above that of CoAl's own lowest, (210), at the middle of the film's range of chemical potentials. In rev-vdW-DF2's tests of this slab with Cl, CO and an adatom, a finer k-mesh than the energies' moved an energy of adsorption by up to 0.02 eV (0.8%), a wider cell (where the site was the same) by 0.006 eV (0.3%), and more held layers by 0.04 eV (1.9%), where the percentages are of those energies' mean size. The clean slab has no moment in rev-vdW-DF2, but r²SCAN+rVV10 has a magnetic state that is 41 meV an atom lower, which isn't used.", "method": "Plane-wave PAW DFT in our DFT code. rev-vdW-DF2 made the structures and vibrations, from starts that learned potentials proposed, and r²SCAN+rVV10, optB88-vdW and RPBE are single points on those structures. optB88-vdW is close kin to rev-vdW-DF2, so their agreement shows little, and RPBE has no dispersion, so it binds large fragments too weakly. A star marks what is adsorbed. Each fragment is alone in its cell on a clean face, where a film that grows is crowded and rough. Energies are electronic, with no zero-point energy unless they say so. The slab is Al32Co32, with its lowest 32 atoms held, in a cell of 0.91 nm² by 22.5 Å, with a dipole correction. Its k-mesh is 2×2 shifted for structures and 3×3 shifted for energies, which are extrapolated from a Gaussian smearing of 0.2 eV. Each energy had a search for lower electronic states. rev-vdW-DF2's also tested for a magnet, and the other methods have spin only where it found one. Wavenumbers are with the slab held still, so by the reduced mass the stretch of a bond to one of its atoms is too low, by up to about half where that atom is much the lighter. Reactants and products are each at their lowest found, and apart, from runs that aren't among those timed here. Free molecules and solids were relaxed in rev-vdW-DF2 too, in cells and meshes of their own, and each method has one cutoff for them and the slab. Atoms count as bonded within 1.22 times the sum of their covalent radii plus 0.1 Å, and hollows of different stacking aren't told apart.", "search": "The learned potential PET-MAD began 18 scans and 40 guesses with the bonds half made, and refined the lowest, which it also tried at 24 other places. Another learned potential climbed from 32 copies of the lowest tops. DFT tried 1 of the lowest paths, and a lower one may exist. Moves between sites and conformers are taken to be faster than the step. One calculator jumped between all these structures, which is the likely cause of any warning on its trajectory's energy.", "known_errors": ["Against 15 barriers of small molecules on Ru, Rh, Ir and NiAl, derived from measurements (three are those of functionals that match molecular beams, one of them RPBE), the mean absolute error was 0.41 eV (46% of the mean size) in rev-vdW-DF2, 0.50 (55%) in r²SCAN+rVV10, 0.35 (39%) in optB88-vdW and 0.16 (18%) in RPBE. On average rev-vdW-DF2 put the 7 from the gas 0.56 eV (77%) too low, the 5 splittings on the surface 0.29 eV (31%) too low and the 3 recombinations 0.28 eV (22%) too high. In rev-vdW-DF2, 29 differences between them of over 0.2 eV (0.87 on average) were 58% off, and 86% had the right sign. So rev-vdW-DF2 missed our pass mark (0.2 eV and 25%, with differences under 50% off and 85% right in sign). RPBE met it. Trends between faces are barely tested. No measured case had a halogen, a precursor or a large ligand, or was on Mo or a silicide.", "In all 26 whole reactions that were checked against tabulated enthalpies (of metal halides, carbonyls and RuO₄), all four methods put the way from the gaseous precursor to the film too far uphill, by a mean 1.6 to 1.9 eV a molecule (47% to 57% of the mean size). Their spread doesn't show this error, and how it's shared among the steps is unknown.", "A random 162 steps were searched again on PET-MAD alone, about three times as hard and from another seed. In rev-vdW-DF2 its top was over 0.1 eV lower (about 14% of a typical barrier) in 24, and that much higher in 11. Only 10 of the lower ones were converged saddles that lead to the products, and those were at most 0.5 eV lower.", "As a test of the program alone, VASP made r²SCAN+rVV10 single points on the same structures for 1099 steps of smaller fragments without spin. Its barriers differed from our DFT code's by a mean 0.004 eV (0.6% of their mean size), and by at most 0.03."], "outcome": "The top is a saddle that was converged on DFT's forces, with a negative curvature along its mode. DFT relaxations from its two sides gave the structures before and after it. Those could stop at 0.05 eV/Å, so either may be a shelf and no true minimum.", "top_above_the_reactants_eV": {"rev-vdW-DF2": 0.06, "r²SCAN+rVV10": -0.01, "optB88-vdW": 0.08, "RPBE": 0.11, "range": "0.12 eV, of values near zero (0.09 eV without RPBE)"}, "top_above_the_free_molecule_eV": {"rev-vdW-DF2": -2.67, "r²SCAN+rVV10": -3.05, "optB88-vdW": -2.57, "RPBE": -1.85, "range": "1.20 eV, 47% of their mean size (0.48 eV without RPBE)", "signs": "agree"}, "reaction_energy_eV": {"rev-vdW-DF2": -0.33, "r²SCAN+rVV10": -0.51, "optB88-vdW": -0.24, "RPBE": -0.21, "range": "0.30 eV, 93% of their mean size (0.27 eV without RPBE)", "signs": "agree"}, "rates": {"about": "By transition-state theory, at kT/h over the highest in free energy of the top and the two sides, with no tunnelling, diffusion or count of equivalent paths. Where two fragments meet, a constant is per site, and is to be multiplied by both coverages. The adsorbate's atoms vibrate harmonically on a rigid slab, with imaginary modes and those under 50 cm⁻¹ raised to that, which understates the entropy of what is loosely bound.", "°C": [200, 300, 400], "forward": {"rev-vdW-DF2_zero_point_change_to_the_top_eV": -0.01, "rev-vdW-DF2_prefactor_over_the_top_at_300_°C_per_s": "2.6e+12", "log10_rate_constant_per_s": {"rev-vdW-DF2": [11.9, 12.0, 12.0], "r²SCAN+rVV10": [12.6, 12.6, 12.6], "optB88-vdW": [11.6, 11.8, 11.9], "RPBE": [11.3, 11.5, 11.7], "range": [1.3, 1.1, 0.9], "range_without_RPBE": [1.0, 0.8, 0.7]}}, "backward": {"rev-vdW-DF2_zero_point_change_to_the_top_eV": 0.0, "rev-vdW-DF2_prefactor_over_the_top_at_300_°C_per_s": "2.6e+12", "log10_rate_constant_per_s": {"rev-vdW-DF2": [8.3, 9.0, 9.5], "r²SCAN+rVV10": [7.1, 8.1, 8.7], "optB88-vdW": [9.0, 9.6, 10.0], "RPBE": [9.0, 9.6, 10.1], "range": [1.9, 1.5, 1.4], "range_without_RPBE": [1.9, 1.5, 1.3]}}, "from_the_gas": {"about": "Of an ideal gas that is trapped at every collision, and then either leaves or takes this step, on 15 sites a nm².", "collisions_per_site_and_s_at_10_Pa": [9100.0, 8300.0, 7600.0], "log10_chance_per_collision": {"rev-vdW-DF2": [0.0, 0.0, 0.0], "r²SCAN+rVV10": [0.0, 0.0, 0.0], "optB88-vdW": [0.0, 0.0, 0.0], "RPBE": [0.0, 0.0, 0.0], "range": [0.0, 0.0, 0.0], "range_without_RPBE": [0.0, 0.0, 0.0]}}}, "in_rev-vdW-DF2": {"apart": {"AlH(CH3)Cl*": "Al to 2 Al and 2 Co; Cl to 1 Al; H to 1 Co", "AlH(CH3)*": "Al to 2 Al and 2 Co; H to 1 Co", "Cl*": "Cl to 1 Al and 2 Co"}, "along_the_path": {"before": {"eV_against_the_top_on_the_structures_mesh": -0.07, "parting_Al1–Cl6_Å": 2.29, "bonded": "Al to 2 Al and 2 Co; Cl to 1 Al; H to 1 Co"}, "top": {"eV_against_the_top_on_the_structures_mesh": 0.0, "parting_Al1–Cl6_Å": 2.54, "bonded": "Al to 2 Al and 2 Co; Cl to 1 Al; H to 1 Co"}, "after": {"eV_against_the_top_on_the_structures_mesh": -0.38, "parting_Al1–Cl6_Å": 3.52, "bonded": "Al to 2 Al and 2 Co; Cl to 1 Al and 2 Co; H to 1 Co"}}, "at_the_top": {"bonds_to_the_slab_Å": {"Al1–Co(s)": [2.41, 2.45], "Al1–Al(s)": [2.69, 2.94], "Cl6–Al(s)": [2.41], "H7–Co(s)": [1.53]}, "own_bonds_Å": {"Al1–C2": 1.95, "C2–H3": 1.1, "C2–H4": 1.1, "C2–H5": 1.1, "Al1–Cl6": 2.54, "Al1–H7": 1.96}, "bader_charge_e": 0.05, "bader_charges_e": {"Al1": 1.93, "C2": -0.72, "H3": 0.01, "H4": 0.01, "H5": 0.01, "Cl6": -0.79, "H7": -0.4}, "work_function_eV": {"clean": 5.0, "with_it": 4.93}, "d_band_centre_of_the_bonded_atoms_when_clean_eV": -0.72, "largest_move_of_a_slab_atom_Å": 0.13, "wavenumbers_cm-1": "65i 57 84 96 113 155 164 224 246 303 639 641 656 689 1171 1394 1397 1759 2935 3013 3019", "structure_Å": "Al1 0.00 0.00 1.85; C2 -0.56 0.28 3.69; H3 -0.76 -0.68 4.19; H4 0.21 0.81 4.27; H5 -1.49 0.88 3.73; Cl6 2.21 -1.21 2.19; H7 1.07 1.57 1.37; Al(s) -1.81 1.33 -0.05; Al(s) 1.52 -1.05 -0.11; Co(s) 0.69 1.33 -0.09; Co(s) -0.93 -0.98 -0.15"}}, "notes": ["No barrier was sought between the gas and its adsorbed state."], "run_times": ["a search for a fragment's poses with the learned potential PET-MAD (71 atoms): 616 s on 16 vCPUs (AMD EPYC).", "a search for a step's saddles with the learned potential PET-MAD (71 atoms): 1,627 s on 16 vCPUs (AMD EPYC).", "rev-vdW-DF2 search for a saddle and its ends in our DFT code, with the learned potential PET-MAD choosing the steps (71 atoms): 242 s on 16 vCPUs (AMD EPYC).", "rev-vdW-DF2 relaxation of a slab in our DFT code (64 atoms): 17 s on 16 vCPUs (AMD EPYC).", "rev-vdW-DF2 single point on a slab in our DFT code, with a search for lower electronic states, 3 runs (64 to 71 atoms): 11 to 314 s each on 16 vCPUs (AMD EPYC).", "r²SCAN+rVV10 single point on a slab in our DFT code, with a search for lower electronic states, 2 runs (64 to 71 atoms): 62 to 90 s each on 16 vCPUs (AMD EPYC).", "optB88-vdW single point on a slab in our DFT code, with a search for lower electronic states, 2 runs (64 to 71 atoms): 23 to 37 s each on 16 vCPUs (AMD EPYC).", "RPBE single point on a slab in our DFT code, with a search for lower electronic states, 2 runs (64 to 71 atoms): 15 to 26 s each on 16 vCPUs (AMD EPYC).", "searches for saddles and their ends with a learned potential, and not DFT (71 atoms): 15 s on one shared H100.", "rev-vdW-DF2 force constants of an adsorbate by finite differences in our DFT code, 2 runs (71 atoms): 166 to 274 s each on 16 vCPUs (AMD EPYC)."]}